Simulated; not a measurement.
{"formula": "Ag4TiSe4", "space_group": "I-42m", "property": "dielectric response", "method": {"name": "r²SCAN perturbation theory for the field, and r²SCAN+rVV10 finite displacements for the vibrations, at 0 K", "program": "our DFT code", "known_error": "In our tests against measurements, in r²SCAN, electronic permittivities over 5, in transition metals' compounds, were typically 16% too high (12 crystals)."}, "notes": ["In our tests on crystals that have gaps under 1.5 eV and no Pb or Bi, the electronic permittivity was up to 40% off.", "The indices and the reflectance, at normal incidence, hold well below the gap and above the vibrations, and the polarisability is by Clausius and Mossotti's relation. A single permittivity is a mean over directions, and the single index and the reflectance follow from the mean electronic permittivity. The principal indices are listed lowest first, and the birefringence is their spread.", "Tensors have x along a and y in the plane of a and b, and a Born tensor is that of the atom at its site's listed position, with a row for each direction of the field. An element's sites are numbered in the structure's order.", "The listed frequencies are harmonic, at Γ and transverse, with each degenerate set given once, and a negative one is imaginary. Stability away from Γ wasn't calculated.", "The remaining notes are on the crystal's structure and ground state.", "r²SCAN+rVV10 puts Cu's and Ag's filled d levels too high, so such a compound's gap is typically 0.6 to 1.1 eV too narrow, and can close."], "caution": "Some of these results are doubtful; see the notes after them.", "structure": {"cell": {"a": 6.206, "c": 11.346}, "sites": [["Ag", "4c", 0, 0.5, 0], ["Ag", "4e", 0, 0, 0.2792], ["Ti", "2a", 0, 0, 0], ["Se", "8i", 0.226, 0.226, 0.1256]], "relaxed_in": "r²SCAN+rVV10", "starting_structure": "a calculated one, made by putting other elements into a structure from the Materials Project or the Crystallography Open Database and relaxing it with the learned potential PET-OMat"}, "values": {"static_permittivity": null, "electronic_permittivity": 7.85, "ionic_permittivity": null, "refractive_index": 2.8, "principal_refractive_indices": [2.764, 2.82, 2.82], "birefringence": 0.056, "reflectance_below_the_gap": 0.225, "electronic_polarisability_Å3_per_formula_unit": 36.3, "static_permittivity_tensor": null, "electronic_permittivity_tensor": [[7.95, 0, 0], [0, 7.95, 0], [0, 0, 7.64]], "born_charges_e": [{"site": "Ag1", "mean": 0.62, "tensor": [[0.66, 0, 0], [0, 0.56, 0], [0, 0, 0.64]]}, {"site": "Ag2", "mean": 1.08, "tensor": [[1.06, -0.22, 0], [-0.22, 1.06, 0], [0, 0, 1.11]]}, {"site": "Ti", "mean": 2.26, "tensor": [[2.24, 0, 0], [0, 2.24, 0], [0, 0, 2.3]]}, {"site": "Se", "mean": -1.41, "tensor": [[-1.4, -0.67, -0.77], [-0.67, -1.4, -0.77], [-0.66, -0.66, -1.45]]}], "infrared_active_frequencies_cm-1": [-17, 73, 88, 96, 114, 137, 154, 168, 177, 300, 304], "permittivity_that_each_adds": null, "other_optical_frequencies_cm-1": [26, 48, 156, 158, 167, 229], "highest_polar_longitudinal_frequency_cm-1": 315}, "ground_state": {"method": "r²SCAN+rVV10", "program": "our DFT code", "energy_above_hull_meV_per_atom": 61, "magnetic_order": "none"}, "repeats": [{"of": "the dielectric response", "report": ["Where the record gives no value, any figure that this repeat has for it isn't a value either.", "VASP calculated the response to a field from finite fields, and the vibrations at Γ from displacements in r²SCAN+rVV10, for the crystal as our DFT code relaxed it.", "Electronic permittivity ε∞, with the ions held: 8.00 in the plane of a and b and 7.70 along c, with a mean of 7.90. Well below the gap and above the vibrations, the mean gives a refractive index of 2.810, and the birefringence is 0.053, with the lower index for a field along c.", "Born charges in e, as means over directions: Ag1 +0.62, Ag2 +1.08 (principal values +0.84, +1.11 and +1.28), Ti +2.23, Se −1.41 (principal values −2.80, −0.72 and −0.69).", "The static permittivity is too unsure to count as a result. A polar vibration, at 17i cm⁻¹, is too near zero to tell whether the crystal would distort, since for such a vibration a real frequency under 20 cm⁻¹ can't be told from an imaginary one. From the electrons and the real vibrations alone, the static permittivity would be 9.17 in the plane of a and b and 9.41 along c, with a mean of 9.25.", "Optical vibrations at Γ, without the longitudinal shift, run from 17i to 304 cm⁻¹, and number 24. The lowest one's kinetic energy is 72% Ag and 27% Se, and the highest one's 71% Ti and 28% Se. With the field that a long polar wave brings, the highest frequency in any direction is 314 cm⁻¹.", "By site, the lowest vibration's kinetic energy is 37% Ag2, 35% Ag1 and 27% Se.", "VASP's response to a field is on a fixed k-mesh, and unlike our DFT code's has no test of its own error. We set its finite fields up to 2.5 times as strong as those from which VASP warns of tunnelling.", "VASP gives no static permittivity."]}], "notes_on_the_results": {"notes": ["The static permittivity is too unsure to count as a result. A polar vibration, at 17i cm⁻¹, is too near zero to tell whether the crystal would distort, since for such a vibration a real frequency under 20 cm⁻¹ can't be told from an imaginary one. From the electrons and the real vibrations alone, the static permittivity would be 9.13 in the plane of a and b and 9.36 along c, with a mean of 9.21.", "The lowest optical vibration's kinetic energy is 72% Ag and 28% Se, and the highest one's 71% Ti and 28% Se.", "By site, the lowest vibration's kinetic energy is 37% Ag2, 35% Ag1 and 28% Se."]}, "run_times": {"this_property": ["Our DFT code, r²SCAN+rVV10 finite-difference Γ-point phonons with their ground state (9 atoms, 75 k-points): 76 s on 16 vCPUs (Intel Xeon).", "Our DFT code, r²SCAN DFPT permittivity and Born charges with their ground state (9 atoms, 75 k-points, further k-points of its own for the field's response): 17 s on 16 vCPUs (AMD EPYC).", "Together these used 25 vCPU-minutes."]}}